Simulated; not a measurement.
{"formula": "Mn5Ir", "space_group": "Amm2", "property": "magnetocrystalline anisotropy and orbital moments", "method": {"name": "r²SCAN with spin–orbit coupling, in the projected form, by second variation, summed by tetrahedra, without the spins' canting", "program": "dft", "known_error": "On 20 ferromagnetic metals in our tests, given their measured structures and orders, it had the measured easy direction for 16 and the anisotropy constant within a factor of two for 10, but another order can reverse its sign. r²SCAN has no unique form for spins that can tilt. On 60 random magnets with small cells, in the DFT code but with smearing, older PAW data and coarser k-meshes, the spin–orbit part in its multicollinear form, which we trust less, differed from the projected form's by a median of 21%, and had the other sign for 6."}, "notes": ["With so heavy an element, second variation can be a third off a self-consistent result.", "The remaining notes are on the crystal's structure and ground state.", "A non-collinear magnetic order, of which none was calculated, may be lower.", "r²SCAN can give a metal moments that are too large, or that the real one lacks, and can choose the wrong order.", "r²SCAN's large moments on Mn made several metals' volumes over 5% too large in our tests."], "caution": "The crystal's structure or ground state is in some doubt; see the notes after the results.", "structure": {"cell": {"a": 4.429, "b": 8.331, "c": 4.619}, "sites": [["Mn", "2a", 0, 0, 0], ["Mn", "4d", 0, 0.1651, 0.4677], ["Mn", "4e", 0.5, 0.1701, 0.8465], ["Ir", "2b", 0.5, 0, 0.3502]], "relaxed_in": "r²SCAN", "starting_structure": "a calculated one from the Alexandria database"}, "values": {"anisotropy_constant_MJ_per_m3": 2.32, "anisotropy_energy_meV_per_magnetic_atom": 0.25, "easy_axis": "c", "hard_axis": "b", "direction_is_clear_of_the_k_point_error": true, "orbital_moments_μB": {"spins along c": {"Mn3": 0.014, "Mn1": 0.022, "Mn2": 0.017, "Ir": -0.009}, "spins along a": {"Mn3": 0.035, "Mn1": 0.011, "Mn2": 0.014, "Ir": -0.002}}}, "ground_state": {"method": "r²SCAN", "program": "dft", "energy_above_hull_meV_per_atom": 29, "magnetic_order": "antiferromagnetic"}, "notes_on_the_results": {"notes": ["In the calculated order, spins are opposed in all of the Mn1–Mn2 pairs at 2.56 Å and in all of the Mn2–Mn3 pairs at 2.66 Å. An element's sites are numbered as they come in the structure. The real crystal's pattern can be another.", "Spin–orbit coupling is added to the collinear state by second variation. In r²SCAN the spin moments within atomic spheres are Mn3 ±3.71, Mn1 ±3.69, Mn2 ±3.65, Ir ±0.16 μB.", "The easiest direction is c. Spins along a cost 0.246 meV per magnetic atom more, and along b, the hardest, 0.798. The barrier between the first two is K = 2.32 MJ/m³, to within about 0.13 from the k-points and how they are summed.", "In meV per magnetic atom, the energy along a less that along c is made of +0.256 from spin–orbit coupling in second variation with smearing, +0.028 from removing the smearing and −0.038 from the dipolar fields between the atoms (without a sample's shape). Half the change in each element's spin–orbit energy is Mn −0.018, Ir +0.300. That splits what two elements cause together equally between them, and would add up to the first part if second order were exact.", "Orbital moments are means over a site's atoms, projected on orthogonalised (Löwdin) atomic orbitals, in second variation, and positive where parallel to the atom's spin.", "The dipolar part is summed over the spin density of the run without spin–orbit coupling. It leaves out each atom's field on itself, taking an atom to be all the points that lie nearest to it.", "In its projected form, r²SCAN sees the spin density only along the direction that is being tested, so a tilt of the spins away from that direction has no exchange field. Symmetry lets the spins cant when they lie along some of these directions. The projected form leaves out the energy of that canting, which can exceed the whole anisotropy, and reverse its sign.", "The finest k-mesh has 5,832 points. The directions' energies are summed on it by tetrahedra, which have no smearing but converge more slowly with the k-mesh. The density, the spin and orbital moments and the elements' shares have a Gaussian smearing of 0.1 eV. The PAW data and the cutoff, of 627 eV, are the defaults of the DFT code.", "The anisotropy is for 0 K, and includes the dipolar energy. We haven't tested the orbital moments against measurements. The anisotropy belongs to the distorted crystal, and can be quite different in space group P-62m, with which the relaxation began.", "The remaining notes are on the crystal's structure and ground state.", "The crystal's relaxation began in space group P-62m with 6 atoms in the primitive cell, and didn't keep that symmetry.", "Another structure of this formula, one from Alexandria in space group Cmmm, lies 17 meV per atom below the crystal."]}, "run_times": {"this_property": ["r²SCAN single point (12 atoms, 216 k-points, spin-polarised): 24 s on 8 vCPUs (Intel Xeon).", "NumPy and SciPy, dipolar sum over the spin density: 4 s on 8 vCPUs (Intel Xeon).", "r²SCAN single point with force-theorem magnetic anisotropy, continued from the converged state, 2 runs (12 atoms, 216 k-points, spin-polarised): 6.6 min (1,728-point k-mesh for the non-self-consistent bands) and 18 min (5,832-point k-mesh for the non-self-consistent bands) on 8 vCPUs (Intel Xeon).", "Together these used 3.3 vCPU-hours."]}}